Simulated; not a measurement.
{"material": "amorphous Co₆₀P₂₀Zr₁₅B₅", "nominal_atomic_percent": {"B": 5.0, "Co": 60.0, "P": 20.0, "Zr": 15.0}, "how_its_cells_were_made": "The learned potential PET-OMat-S 1.0 cooled 4 melts of about 100 atoms (starting temperature 3300 to 3400 K) at 90 to 93 K/ps, with its pressure corrected to DFT's, to 45% of their starting temperature, and then to 300 K in a few ps. VASP, in r²SCAN at one k-point, with collinear spin from a ferromagnetic start, then relaxed each glass's atoms and volume at 0 K. So fast a quench leaves more disorder than a real glass has, and the composition may really crystallise or unmix.", "cell": "Number 3 of 4. One cell's values scatter about the glass's.", "atoms_in_the_cell": {"B": 5, "Co": 59, "P": 20, "Zr": 15}, "structure": {"method": "A learned potential's quench, relaxed in r²SCAN by VASP.", "cubic_cell_side_angstrom": 10.69, "positions_angstrom": {"B": [[2.9, 5.42, 10.32], [8.4, 0.91, 8.69], [10.45, 6.11, 8.53], [7.17, 2.51, 1.1], [0.21, 9.04, 7.06]], "Co": [[2.67, 3.44, 9.85], [9.0, 2.11, 1.58], [8.16, 9.48, 9.46], [5.44, 8.83, 4.2], [5.72, 0.99, 4.37], [1.41, 4.84, 5.13], [8.06, 2.76, 9.39], [7.44, 6.97, 4.6], [4.52, 4.76, 9.1], [4.24, 8.79, 0.12], [6.84, 7.87, 2.37], [1.41, 8.69, 5.54], [3.75, 1.18, 3.13], [5.39, 10.47, 6.3], [6.78, 3.94, 7.47], [8.55, 5.46, 8.85], [6.12, 6.33, 8.13], [3.21, 0.01, 9.38], [8.53, 6.49, 6.77], [2.14, 1.88, 7.76], [8.85, 8.98, 0.97], [9.99, 4.71, 6.88], [0.82, 2.21, 1.0], [9.28, 10.29, 7.49], [6.6, 9.03, 0.36], [8.08, 4.43, 5.36], [3.19, 1.45, 0.77], [9.86, 8.07, 8.54], [8.8, 4.23, 2.95], [8.09, 4.26, 0.52], [5.53, 1.73, 1.73], [6.75, 1.27, 7.7], [1.21, 6.7, 9.88], [0.98, 10.18, 8.56], [3.68, 6.94, 9.21], [5.52, 3.73, 5.38], [2.71, 10.4, 6.63], [5.59, 10.24, 9.01], [9.14, 8.41, 3.1], [1.92, 10.54, 4.02], [7.22, 0.8, 10.54], [4.32, 3.09, 7.44], [10.47, 1.47, 8.29], [1.24, 5.12, 0.86], [0.27, 8.73, 0.02], [1.92, 8.01, 7.77], [8.89, 2.43, 6.98], [9.48, 8.57, 5.62], [2.88, 8.04, 3.65], [10.45, 0.03, 2.48], [4.24, 5.39, 6.59], [10.12, 3.26, 4.84], [0.24, 6.83, 6.6], [7.32, 2.51, 3.59], [3.09, 6.75, 1.24], [0.91, 3.7, 3.03], [0.78, 7.39, 2.06], [6.17, 4.13, 2.0], [8.0, 0.42, 5.35]], "P": [[0.5, 8.9, 3.6], [1.71, 1.65, 2.82], [6.7, 4.6, 9.54], [5.7, 8.11, 9.19], [0.67, 3.04, 6.65], [4.91, 0.09, 0.48], [9.32, 1.51, 3.72], [2.29, 8.67, 9.77], [7.03, 2.31, 5.83], [1.92, 5.71, 2.99], [5.02, 3.03, 3.47], [1.64, 1.48, 9.86], [6.35, 5.83, 6.04], [7.39, 5.81, 2.68], [2.38, 6.68, 5.61], [4.61, 8.15, 2.2], [10.21, 3.94, 1.35], [3.9, 10.22, 4.66], [7.57, 9.14, 4.44], [4.3, 0.94, 7.69]], "Zr": [[10.57, 3.79, 9.46], [5.23, 2.38, 9.85], [3.39, 3.84, 1.63], [7.23, 8.81, 7.07], [4.74, 5.97, 3.82], [0.16, 0.53, 5.66], [7.42, 0.04, 2.38], [9.39, 6.51, 0.51], [2.06, 5.09, 7.84], [2.23, 9.8, 1.5], [2.92, 2.63, 5.17], [4.24, 8.11, 6.65], [5.65, 6.29, 0.52], [9.93, 0.43, 10.57], [10.09, 6.15, 4.13]]}}, "density": {"method": "The volume that VASP's r²SCAN gave after the learned potential's quench.", "known_error": "Against 31 measured amorphous metals it was 3% high on average, and its root-mean-square error in a change was 9%.", "g_per_cm3": 7.5}}